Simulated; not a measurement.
{"formula": "La2InGa", "space_group": "Fm-3m", "property": "optical response and colour of a metal", "method": {"name": "r²SCAN", "program": "dft", "known_error": "In our tests on 21 metals, its reflectance near 633 nm missed the measured one by 4 percentage points in the median, but by 19 to 28 in copper, TiN and AuAl₂, and in an earlier test by 38 in VN."}, "notes": ["The spectrum is that of independent particles, without local fields or spin–orbit coupling. The free electrons' damping isn't calculated, but taken as 0.1 eV. The transitions between bands are smeared by 0.1 eV, and their lifetimes, which would smooth peaks and dips, are left out.", "A reflectance is a flat surface's at normal incidence, and the colour is that of its mirror reflection in daylight. They and ε are means over polarisations. The film is free-standing and has that mean ε, and the sunlight is AM1.5G. The sphere is far smaller than the wavelength, and a value for a range is a mean over photon energy. The dip is the lowest clear local minimum from 390 to 750 nm, and its place is only rough.", "r²SCAN misplaces the f levels of La, so the transitions from or to them are unreliable.", "The lowest plasmon is taken as the first energy at which ε₁ rises through zero with an ε₂ under 2, or under 5 if that zero is sharp. The strongest peak of energy loss can lie far higher. Over 8 eV ε₁ often grazes zero, so the plasmon can be many eV wide, and another zero could have counted. Its energy hasn't been tested against measurement."], "values": {"unscreened_plasma_energy_of_free_electrons_eV": 3.44, "lowest_plasmon_eV": 11.95, "interband_onset_eV": null, "reflectance_percent": {"450 nm": 59, "550 nm": 63, "633 nm": 58, "650 nm": 57}, "permittivity_at_633_nm": {"ε1": -1.8, "ε2": 23}, "dip_in_reflectance": {"wavelength_nm": 650, "reflectance_percent": 57}, "interband_ε2": {"0.5 eV": 8.8, "0.75 eV": 30, "1 eV": 53, "1.25 eV": 48, "1.5 eV": 38, "2 eV": 24, "3 eV": 10, "5 eV": 6.5}, "plasmonic_quality_−ε1/ε2_at_633_nm": 0.08, "colour_CIELAB": {"L*": 83, "a*": -5, "b*": 3, "C*": 5}, "sunlight_absorbed_by_an_opaque_piece_percent": 38, "daylight_through_a_10_nm_film_percent": 19, "absorption_of_a_small_sphere_in_water_um2_per_um3": {"400 to 700 nm": 17, "700 to 1350 nm": 3.6}, "mean_interband_ε2_from_800_to_2500_nm": 39}, "structure": {"cell": {"a": 7.745}, "sites": [["La", "8c", 0.25, 0.25, 0.25], ["In", "4a", 0, 0, 0], ["Ga", "4b", 0.5, 0.5, 0.5]], "relaxed_in": "r²SCAN", "starting_structure": "a calculated one from the Alexandria database"}, "ground_state": {"method": "r²SCAN", "program": "dft", "energy_above_hull_meV_per_atom": 68, "magnetic_order": "none"}, "notes_on_the_results": {"notes": ["The mean ε₁ first rises through zero at 0.46 eV, but with an ε₂ of 18 that is too damped to count as a plasmon. The lowest zero that is sharp, or has little loss, is the plasmon at 11.95 eV.", "Up to 8 eV, the mean ε₂ of the transitions between bands has local peaks of 57 at 1.1 eV, 12 at 3.6 eV and 7.1 at 4.8 eV. It is already over 1 at 0.3 eV, the lowest energy that is looked at, so no onset is given. A clear window, in which it stays under 1 just above the plasmon, is looked for only where the plasmon lies under 5 eV.", "Between 0.5 and 5 eV, a small sphere of it in water absorbs with its most prominent peak at 4.18 eV, where its cross-section for each volume is 94 μm² per μm³ and ε is −2.9 + 4.7i. The sphere's plasmon needs ε₁ near −3.5 and a small ε₂."]}, "run_times": {"this_property": ["r²SCAN single point with independent-particle optics (4 atoms, 8×8×8 k-mesh, 82 bands, k·p interpolation between the k-points): 36 s on 4 vCPUs (Intel Xeon)."]}}